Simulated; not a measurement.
{"formula": "NaMnI4", "space_group": "C2/m", "property": "magnetic ground state among collinear orders", "method": {"name": "r²SCAN+U+rVV10 (U = 1.7 eV on Mn)", "program": "dft", "known_error": "On oxides and halides with a U in our tests, it told rightly whether a magnet has a net moment or is an antiferromagnet in 158 of 184, missed measured ordered moments by 0.3 μB on average, and gave an order to 10 of 11 that really have none. Its competing phases and elements may have used any of our builds. Put on one zero, their energies agreed within 0.13 meV per atom in nine of ten, but about one magnetic run in fifty ended in another state."}, "notes": ["The moments are spins alone, and a site's is that within a sphere whose radius is about 0.4 of its atom's shortest bond.", "A label such as I1 counts that element's sites, in the structure's order.", "The values with spin–orbit coupling rest on a further run, with no atom moved and the spins started along c. All the others leave it out.", "The polarisation is averaged over about 0.1 eV.", "Moments that are too large can reverse the polarisation's sign, as they do in iron."], "caution": "Some of these results are doubtful; see the notes after them.", "values": {"magnetic_order": "ferromagnetic", "kind_of_order_is_decided_in_this_method": true, "net_moment_μB_per_formula_unit": 4.0, "magnetisation_T": 0.22, "site_moments_μB": {"Mn": 4.36, "I1": -0.09, "I2": -0.11}, "spin_polarisation_at_fermi_level_percent": 90, "with_spin_orbit": {"sizes_of_spin_moments_μB": {"Mn": 4.39}, "net_spin_moment_μB_per_formula_unit": 4.15}, "without_it_on_the_same_k_points": {"sizes_of_spin_moments_μB": {"Mn": 4.36}, "net_spin_moment_μB_per_formula_unit": 4.01}, "list_of_orders": [{"order": "parallel spins", "energy_meV_per_magnetic_atom": 0}, {"order": "spins opposed in none of the Mn–Mn pairs at 4.24 Å, none at 7.52 Å and all at 7.64 Å", "energy_meV_per_magnetic_atom": 9.4}, {"order": "spins opposed in none of the Mn–Mn pairs at 4.24 Å, all at 7.52 Å and all at 7.64 Å", "energy_meV_per_magnetic_atom": 18.7}, {"order": "spins opposed in none of the Mn–Mn pairs at 4.24 Å, half at 7.52 Å and all at 7.64 Å", "energy_meV_per_magnetic_atom": 19.5}, {"order": "spins opposed in all of the Mn–Mn pairs at 4.24 Å, half at 7.52 Å and none at 7.64 Å", "energy_meV_per_magnetic_atom": 34}]}, "structure": {"cell": {"a": 14.433, "b": 4.241, "c": 7.641, "beta": 116.81}, "sites": [["Na", "2a", 0, 0, 0], ["Mn", "2d", 0, 0.5, 0.5], ["I", "4i", 0.1293, 0, 0.7622], ["I", "4i", 0.3756, 0, 0.6843]], "relaxed_in": "r²SCAN+U+rVV10 (U = 1.7 eV on Mn)", "starting_structure": "a calculated one from the Alexandria database"}, "ground_state": {"method": "r²SCAN+U+rVV10", "program": "dft", "energy_above_hull_meV_per_atom": 108}, "notes_on_the_results": {"notes": ["By their coarse meshes of k-points, the list's energies can be several meV off.", "This is the lowest state found from 11 collinear starts. The list's distances and energies, per Mn, are from rougher runs with fewer k-points, on the structure relaxed from parallel spins. With the two compared states relaxed and with the full k-points, the best other state lies 8.2 meV per Mn higher. The list leaves out further states, from +30 up.", "The electrons with a U may settle in several states, and this is the lowest that a search found in this cell.", "The minority spin has a gap of 2.76 eV, with the Fermi level within 0.05 eV of its lower edge.", "The crystal comes out as a metal with its U, which suits insulators: a U favours moments, and an order of charges or orbitals that would open a gap can be missed.", "Spin–orbit coupling takes the ground state's density of states at the Fermi level from 0.41 to 0.63 per eV per atom. So large a change may come from a sharp peak, and is then unreliable."]}}